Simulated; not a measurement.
{"formula": "NdCuS2", "space_group": "P2_1/c", "property": "point defect", "of": {"defect": "interstitial Nd"}, "method": {"name": "r²SCAN supercell at one k-point, searched from several starting structures in PBEsol, corrected for its size, and set against HSE06's band edges, with the 4f electrons of Nd held in the core, as many as Nd³⁺ has", "program": "VASP 6.6.1, with our DFT code for the band edges and the permittivity, and pydefect 0.10.1 for the correction", "known_error": "This sort of defect wasn't checked systematically, but donors' levels deeper than 0.1 eV were 0.4 eV from measured ones on average, and anion vacancies' 0.6 eV; any level at which the 4f shell of Nd gains or loses an electron is missing, and so is any charge that needs one; formation energies were 0.5 eV off for Schottky and Frenkel pairs, nearly all in halides, and a like calculation of neutral oxygen vacancies was 0.8 eV off."}, "notes": ["Charges from +3 to +1 were calculated, in a supercell of 48 atoms whose images lie 9.7 Å apart. There, at one mean-value k-point, away from Γ, VASP relaxed ten defect structures with PBEsol, and then, with r²SCAN, the best at each charge that the defect held. A relaxation stops, often at its first step in the second functional, once it is predicted to gain under 4 meV more in the first or 8 meV in the second, and that gain is counted. One that runs out of steps may have up to 50 meV left. The size correction (after Kumagai and Oba) uses a static permittivity of 16.0 to 19.3 by axis.", "Aligned by the mean electrostatic potential, HSE06's valence-band top lies 0.58 eV below r²SCAN's, and its conduction-band bottom 0.10 eV above r²SCAN's, whose gap is 1.39 eV with the supercell's settings. The 4f electrons of Nd are held in the core, so any band edge, level or trapping that they would bring is left out. Unless it is said below, a deep level stays put while those edges move, so its depth changes by that edge's shift.", "The remaining notes are on the crystal's structure and ground state.", "Nd is calculated as trivalent, with its 4f electrons held in the core, so their moment and levels are left out. Its PAW file is pslibrary's, regenerated with an added f projector that was set by agreement with VASP.", "r²SCAN puts Cu's and Ag's filled d levels too high, so such a compound's gap is typically 0.6 to 1.1 eV too narrow, and can close."], "caution": "The crystal's structure or ground state is in some doubt; see the notes after the results.", "values": {"host_band_gap_eV": 2.07, "stable_charges": [3, 2, 1, 0], "further_charges_may_be_stable": true, "transition_levels": [{"charges": "+3/+2", "above_valence_band_eV": 1.47, "below_conduction_band_eV": 0.59}, {"charges": "+2/+1", "above_valence_band_eV": 1.63, "below_conduction_band_eV": 0.43}, {"charges": "+1/0", "above_valence_band_eV": 2.05, "below_conduction_band_eV": 0.02, "kind": "shallow donor"}], "formation_energy_with_fermi_level_at_valence_band_top_eV": {"+3": 1.15, "+2": 2.62, "+1": 4.25, "0": 6.3}, "formation_energy_with_fermi_level_in_mid_gap_eV": 4.24, "growth_for_these_energies": {"favours_the_defect": "most", "chemical_potentials_from_elements_at_0_K_eV": {"Nd": -4.56}, "in_equilibrium_with": ["elemental Cu", "solid Nd₂S₃ from the Materials Project"]}, "opposite_growth": {"chemical_potentials_from_elements_at_0_K_eV": {"Nd": -5.65}, "in_equilibrium_with": ["solid CuS from the Materials Project", "solid Nd₁₀S₁₉ from the Materials Project"], "adds_to_formation_energy_eV": 1.09}, "unpaired_electrons_outside_4f_shells": {"+3": 0, "+2": 1, "+1": 0}, "capture_of_a_carrier": {"charge_before": 2, "captures": "hole", "zero_phonon_line_eV": 1.47, "relaxation_energy_eV": 0.18, "mean_phonon_energy_meV": 24, "huang_rhys_factor": 7.6, "classical_barrier_to_nonradiative_capture_eV": 2.25, "emission_peak_if_radiative_eV": 1.29, "emission_width_at_300_K_eV": 0.24}}, "structure": {"cell": {"a": 6.522, "b": 7.19, "c": 6.863, "beta": 97.74}, "sites": [["Nd", "4e", 0.191, 0.0514, 0.3013], ["Cu", "4e", 0.4232, 0.6594, 0.4465], ["S", "4e", 0.0861, 0.7256, 0.4983], ["S", "4e", 0.4128, 0.1154, 0.7239]], "relaxed_in": "r²SCAN", "starting_structure": "a measured one from the Crystallography Open Database"}, "ground_state": {"method": "r²SCAN", "program": "our DFT code", "energy_above_hull_meV_per_atom": 0, "magnetic_order_without_4f_moments": "none"}, "notes_on_the_results": {"notes": ["The level (+1/0) is shallow: no supercell had that charge, and a hydrogen-like model with a calculated band mass of 0.45 free-electron masses binds it by roughly 0.019 eV.", "At a charge of +3, it has 5 S at 2.58 to 2.97 Å and 1 Cu at 3.15 Å, and one Cu atom has moved 2.7 Å away from it. At a charge of +2, with one unpaired electron and 67% of the atoms' spin on three Nd, it has 5 S at 2.59 to 2.99 Å, and one Cu atom has moved 2.7 Å away from it. At a charge of +1, it has 5 S at 2.57 to 2.98 Å and 1 Cu at 2.90 Å, and one Cu atom has moved 2.6 Å away from it.", "From its element at 0 K, whatever else that would form, it costs 4.56 eV less.", "At a charge of +2 the defect can capture a hole from the valence-band top, which frees 1.47 eV. The atoms then move, by 2.2 amu^½ Å in mass-weighted distance, and give 0.18 eV to phonons, so the emission peaks at 1.29 eV. Of that relaxation, 0.08 eV is the correction for the cell's size, mostly for the ions' polarisation beyond it. The motion and its forces are only those within the cell. By the forces that set off that motion, the phonons' mean energy is 24 meV, and so the Huang–Rhys factor is 7.6. That makes the band 0.16 eV wide at half its height in the cold, and 0.24 eV at 300 K. The two states' parabolas cross 2.3 eV up, which is the classical barrier to capture without light. Any error in HSE06's gap passes into these energies. Stiff modes rule the phonons' mean energy, so the Huang–Rhys factor is a lower bound. This isn't the light of a transition within Nd's own d or f shells, which wasn't calculated. In our tests in GaN, this method's emission peaks were 0.15 to 0.9 eV too low.", "At a charge of +3 at least one starting structure didn't settle, or rearranged the whole cell, and is left out. No run was made at a charge of 0, so a deeper state there isn't ruled out. No run was made at a negative charge, since the search stops where PBEsol shows no level of the defect's own for more electrons, so such a state isn't ruled out.", "The charge +2 is stable by only 0.08 eV, which is within this method's error, so it may not be stable at all. Each charge's spin was chosen at a k-point that splits degenerate levels, and in PBEsol unless another came close there, so a higher one may be the true one. Only its likeliest places were calculated, so a lower one may have been missed. At a charge of +3, +2 and +1 it has pushed one Cu so far that it may have taken that atom's site, and left that atom as the interstitial. The two may then cost less apart. Only the nearest neighbours are listed, so longer bonds may be left out.", "The remaining notes are on the crystal's structure and ground state.", "Learned potentials relaxed some other structures of this formula and put them higher, and DFT didn't calculate them, so one may still be lower."]}, "run_times": {"this_property": ["Our DFT code, r²SCAN single point (16 atoms, 36 k-points): 8 s on 4 vCPUs (AMD EPYC 9R45).", "Our DFT code, HSE06 single point with band energies (16 atoms, 54 k-points, bands at 1 k-point): 3.1 min on 16 vCPUs (AMD EPYC).", "Our DFT code, r²SCAN single point with band energies (16 atoms, 60 k-points, bands at 4 k-points): 22 s on 4 vCPUs (AMD EPYC).", "Our DFT code, r²SCAN DFPT Γ-point phonons, permittivity and Born charges with their ground state (16 atoms, 90 k-points, 384-point k-mesh for the field's response in a reduced basis): 13 min on 16 vCPUs (AMD EPYC).", "pydefect, finite-size charge corrections, 16 runs: 2 to 4 s each on 4 vCPUs (AMD EPYC), summing to 50 s.", "Its runs, timed or not, include those on the perfect crystal, and any on an element, but not those behind its hull of competing phases."]}}